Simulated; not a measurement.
{"formula": "SrMoN3", "space_group": "P1", "property": "orbital make-up of the electronic states", "method": {"name": "r²SCAN, with Löwdin's projections of the states", "program": "our DFT code", "known_error": "In our tests on 61 crystals, our DFT code and VASP agreed within 0.05 eV on a centre and 1 point on a share nine times in ten, but another choice of orbitals often changes a share by 10 to 60% of itself, and typically moves a centre by 0.1 eV, or by 0.3 for an early metal's d and 0.7 for a metal's p."}, "notes": ["Our DFT code projects the states on free atoms' orbitals, made orthogonal by Löwdin's method, and our own script averages over energy, so counts and shares are approximate.", "A shell's centre is the mean energy of the middle 80% of its filled states, over all its element's atoms, and its marks are the means around their 10% and 90% points. Its count includes its share of the bonds, so a formally empty shell has one too.", "What a shell has below the lowest energy that is counted, as in the 2s bands of N, O and F, is left out, so its count can be short.", "Energies are from the valence-band top, and states are counted down to −12 eV. A shell may have gaps between its marks, so its centre is a mean and needn't be a level. Weight in a distant band can pull a mark far out, and the centre too.", "The shares of the highest filled and the lowest empty state are means over any states that are degenerate with them. Those within 0.3 eV can differ, since a flatter band nearby can outweigh that state.", "The rest of the states lies in shells that aren't named, such as most elements' outer s, or in no orbital, as between the atoms. Most metals' empty p shells aren't projected on, so their neighbours' counts and shares take in part of that weight.", "The empty d shell of Sr is projected on for the shares, and not for the counts.", "The d shell of Sr is wide enough to take in part of the neighbours' states, so its weight in the filled states can be too high."], "caution": "The crystal's structure or ground state is in some doubt; see the notes after the results.", "values": {"filled_shells": {"Mo 4d": {"electrons_per_atom": 3.9, "centre_eV": -4.13, "lower_mark_eV": -6.2, "upper_mark_eV": -1.9}, "N 2p": {"electrons_per_atom": 4.0, "centre_eV": -3.28, "lower_mark_eV": -6.1, "upper_mark_eV": -0.8}}, "shares_within_0.3_eV_of_the_valence_band_top_percent": {"N 2p": 81, "Mo 4d": 8, "Sr 4d": 6, "the rest": 5}, "shares_within_0.3_eV_of_the_conduction_band_bottom_percent": {"Mo 4d": 64, "N 2p": 29, "Sr 4d": 3, "the rest": 4}, "shares_of_the_highest_filled_state_percent": {"N 2p": 87, "Sr 4d": 5, "Mo 4d": 4, "the rest": 4}, "shares_of_the_lowest_empty_state_percent": {"Mo 4d": 71, "N 2p": 24, "Sr 4d": 4, "the rest": 2}}, "structure": {"cell": {"a": 3.665, "b": 6.319, "c": 6.616, "alpha": 109.94, "beta": 96.42, "gamma": 90.7}, "sites": [["Sr", "1a", 0, 0, 0], ["Sr", "1a", 0.0637, 0.5366, 0.4672], ["Mo", "1a", 0.4763, 0.5125, 0.984], ["Mo", "1a", 0.5392, 0.037, 0.4802], ["N", "1a", 0.0642, 0.1056, 0.4229], ["N", "1a", 0.5127, 0.337, 0.1422], ["N", "1a", 0.5221, 0.8096, 0.1673], ["N", "1a", 0.5531, 0.8701, 0.6455], ["N", "1a", 0.6517, 0.3822, 0.6819], ["N", "1a", 0.9462, 0.4907, 0.8427]], "relaxed_in": "r²SCAN", "starting_structure": "a calculated one from the Alexandria database"}, "ground_state": {"method": "r²SCAN", "program": "our DFT code", "energy_above_hull_meV_per_atom": 54, "magnetic_order": "none"}, "notes_on_the_results": {"notes": ["The remaining notes are on the crystal's structure and ground state.", "Learned potentials relaxed some other structures of this formula and put them higher, and DFT didn't calculate them, so one may still be lower.", "At its size, the gap in r²SCAN is typically 20 to 40% too narrow, by our tests, and can be under half the real one."]}, "run_times": {"this_property": ["Our DFT code, r²SCAN single point with density of states, 2 runs (10 atoms, 200 k-points, 1,350-point k-mesh for the density of states): 53 to 65 s each on 16 vCPUs (AMD EPYC).", "Of these, the runs added for the analysis of the shells (methods run: r²SCAN) used 14 vCPU-minutes.", "Of these, the runs added for the analysis of the band edges (methods run: r²SCAN) used 17 vCPU-minutes.", "A calculation may also rest on runs that weren't added for it."]}}